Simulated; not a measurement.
{"what": "The passage of one In atom through monolayer h-BN with a four-atom hole (one N and its three neighbours) whose 6 rim atoms are replaced by O.", "series": ["Metals through monolayer h-BN with a four-atom hole (one N and its three neighbours) whose 6 rim atoms are replaced by O (the metal changes)", "In through openings in monolayer h-BN (the opening changes)"], "method": "Plane-wave PAW DFT in our DFT code, with a smooth cutoff about 540 eV, Gaussian smearing of 0.01 eV, a dipole correction and a search for lower electronic states at each minimum and top. Structures, and every value that names no other method, are from r²SCAN+rVV10 on Γ alone, at its own lattice constant. The values of HSE06+rVV10, rev-vdW-DF2, RPBE are single points at those structures, and not their own minima or saddles. HSE06's rVV10 has our DFT code's own fitted damping. RPBE has no dispersion. The periodic cell is neutral, with one guest, and the sheet free-standing, with no substrate, metal film or field. Energies are static, with no zero-point or thermal terms, and with collinear spin and no spin–orbit coupling.", "search": "The learned potential PET-MAD-S 1.6 proposed the structures: it dropped the atom on up to ten spots of each face (or of one, where they're alike) and put it at 16 random places in the sheet, all within 3.1 Å of the defect's middle, and relaxed 4 ways through, of which 1 had its minima relaxed in DFT. The minima and tops given here were then relaxed in r²SCAN+rVV10, with every atom free and the cell fixed, the tops by a climbing elastic band. The atom was also dropped into the widest channel in r²SCAN+rVV10 itself. The path is the lowest over all those hops, which may be joined through copies by symmetry. Hops that looked far lower than the highest weren't climbed. No path was tried on which the atom stays behind in place of one of the sheet's, so a lower route may exist.", "lab_check": "The barriers are unchecked, as we found no measured one for a metal's passage through a known opening. Against related measurements, mostly on supported sheets or bulk crystals, r²SCAN+rVV10 missed two of our marks. Taking a top under the free atom's energy plus 0.3 eV as passable, it gave 4 of 5 reported outcomes (3 of them inferred with DFT's help), but not the only one that was blocked, Au at bilayer silica. For K on graphene it gave a binding 46% (0.46 eV) stronger, and a height just over 7% lower, than those on graphite, against marks of 25% and 7%. It met our marks on 6 bond lengths in graphene's holes (1.2% off on average; 4 are EXAFS fits of N-doped carbon powders) and on adatoms' sites and magnetism (5 of 6 right, but not Co's site).", "known_errors": "The search can miss a lower path or minimum. A second one, with other random starts and twice the effort, moved 5 of 58 random cases' barriers by over 0.1 eV: one down by 0.4 eV (53%), and four up by 8 to 14%. Another learned potential led DFT to a barrier over 0.1 eV lower in 2 of 27 (by 4 to 5%), and to such a deeper minimum in 1 of 28 (by 7% of its binding). Cells about twice as large moved 10 barriers by 0.05 eV on average (1.5% of their mean, but 45% of the smallest), and their binding energies by up to 7%, though the cases that depend most on the k-mesh weren't among them. In 4 cases VASP, on the same structures, differed by up to 0.02 eV in the barrier (at most 8%) and up to 0.13 eV in the binding energy (29% of that one).", "definitions": "A minimum counts if the guest has pulled none of the sheet's atoms from its place and lies within 3.9 Å of the defect's axis, or else only where no other was found. A landing is the lowest such one that an atom dropped from that side relaxed into, which can lie within the sheet, or at which the proposed paths stopped at over 0.5 Å from the middle on that side, if the way from there has the same top. A barrier is the path's top over that landing, so it leaves out the energy to get away again afterwards. The binding energy is the free atom's and the empty sheet's, less that of the deepest minimum that counts, which needn't lie on the path. A height is over the sheet's middle plane, as that lies about the atom. The solid metal is tetragonal In.", "empty_sheet": {"cell": "B33O6N29", "unstrained_lattice_constant_A": 2.499, "faces_are_alike": true, "widest_straight_channel_radius_to_the_nuclei_A": 2.56, "buckling_A": 0.01, "cell_moment_muB": {"r²SCAN+rVV10": 0.0, "HSE06+rVV10": 0.0, "rev-vdW-DF2": 0.0, "RPBE": 0.0}, "highest_filled_and_lowest_empty_level_from_the_upper_vacuum_eV": {"r²SCAN+rVV10": [-6.24, -0.85], "HSE06+rVV10": [-6.8, -1.04]}, "about": "This is the lowest form that was found from starts near the plain cut. One whose atoms have hopped to other sites could be lower.", "largest_move_as_the_opening_relaxed_A": 0.1}, "free_atom_moment_muB": {"r²SCAN+rVV10": 1.0, "HSE06+rVV10": 1.0, "rev-vdW-DF2": 1.0, "RPBE": 1.0}, "energies": {"barrier_from_above_eV": {"r²SCAN+rVV10": 0.85, "HSE06+rVV10": 0.89, "rev-vdW-DF2": 0.97, "RPBE": 1.51}, "binding_energy_eV": {"r²SCAN+rVV10": 0.47, "HSE06+rVV10": 0.43, "rev-vdW-DF2": 0.43, "RPBE": 0.0}, "top_over_the_free_atom_eV": {"r²SCAN+rVV10": 0.38, "HSE06+rVV10": 0.46, "rev-vdW-DF2": 0.54, "RPBE": 1.52}, "deepest_minimum_over_the_solid_metal_eV": {"r²SCAN+rVV10": 2.17}, "top_over_the_solid_metal_eV": {"r²SCAN+rVV10": 3.03}, "deepest_minimum_over_an_adatom_on_the_perfect_sheet_eV": {"r²SCAN+rVV10": -0.15, "HSE06+rVV10": -0.13, "rev-vdW-DF2": -0.14, "RPBE": -0.1}, "top_over_an_adatom_on_the_perfect_sheet_eV": {"r²SCAN+rVV10": 0.7, "HSE06+rVV10": 0.77, "rev-vdW-DF2": 0.83, "RPBE": 1.41}}, "agreement": {"barrier_from_above": "The 4 functionals span 0.66 eV (78% of r²SCAN+rVV10's value), and agree on the sign.", "binding_energy": "The 4 functionals span 0.47 eV (100% of r²SCAN+rVV10's value), and agree on the sign.", "top_over_the_free_atom": "The 4 functionals span 1.14 eV (300% of r²SCAN+rVV10's value), and agree on the sign."}, "rates": {"about": "log₁₀ of the passages a second of an atom at the upper landing, by Arrhenius's law with an assumed, and not calculated, attempt frequency of 10¹³ per second. It leaves out getting away on the far side, and the atom's leaving by easier ways.", "at_100_C": {"r²SCAN+rVV10": 1.5, "HSE06+rVV10": 1.0, "rev-vdW-DF2": -0.1, "RPBE": -7.4, "spread_in_decades": 8.9}, "at_400_C": {"r²SCAN+rVV10": 6.6, "HSE06+rVV10": 6.3, "rev-vdW-DF2": 5.7, "RPBE": 1.7, "spread_in_decades": 4.9}}, "landing_from_above": {"height_A": 2.24, "nearest_neighbours_A": {"O": [3.09, 3.09], "B": [3.26]}, "guest_hirshfeld_moment_muB": 0.76, "guest_bader_charge_e": 0.11, "largest_move_of_a_sheet_atom_A": 0.11, "cell_moment_muB": {"r²SCAN+rVV10": 1.0, "HSE06+rVV10": 1.0, "rev-vdW-DF2": 1.0, "RPBE": 1.0}, "highest_filled_and_lowest_empty_level_from_the_upper_vacuum_eV": {"r²SCAN+rVV10": [-2.5, -1.82], "HSE06+rVV10": [-2.64, -1.67]}}, "top_of_the_path": {"height_A": -0.0, "nearest_neighbours_A": {"O": [2.61, 2.61, 2.61, 2.62, 2.63, 2.64], "B": [2.98, 2.98, 2.99]}, "guest_hirshfeld_moment_muB": 0.71, "guest_bader_charge_e": 0.12, "largest_move_of_a_sheet_atom_A": 0.38, "cell_moment_muB": {"r²SCAN+rVV10": 1.0, "HSE06+rVV10": 1.0, "rev-vdW-DF2": 0.6, "RPBE": 1.0}, "highest_filled_and_lowest_empty_level_from_the_upper_vacuum_eV": {"r²SCAN+rVV10": [-1.58, -1.14], "HSE06+rVV10": [-1.71, -1.35]}, "energy_of_bending_the_sheet_alone_eV": 0.2}, "path": {"about": "From above to below, in r²SCAN+rVV10. Energies count from the landing from above, and the images' include the smearing's entropy.", "steps": [{"minimum_eV": 0.0, "height_A": 2.24, "nearest_neighbours_A": {"O": [3.09, 3.09], "B": [3.26]}}, {"hop": "climbed", "top_eV": 0.85, "images_height_A": [2.24, 2.05, 1.66, 0.9, -0.0, -0.72, -1.3, -2.06, -2.24], "images_eV": [0.0, 0.04, 0.16, 0.6, 0.85, 0.66, 0.38, 0.03, 0.0], "images_cell_moment_muB": [1.0, 1.0, 1.0, 1.0, 1.0, 1.0, 1.0, 1.0, 1.0]}, {"minimum_eV": 0.0, "height_A": -2.24, "nearest_neighbours_A": {"O": [3.09, 3.09], "B": [3.26]}}], "crosses_this_far_from_the_axis_A": 0.0}, "structures": {"about": "Cartesian positions in Å, from r²SCAN+rVV10, of the guest and of 24 of the sheet's atoms about its way.", "cell": [[14.996, 0.0, 0.0], [-7.498, 12.987, 0.0], [0.0, 0.0, 14.0]], "empty": ["B -2.44 2.88 0.00", "O -1.20 2.26 0.00", "B 1.28 -3.55 0.00", "N 2.50 -4.32 0.00", "O 1.35 -2.17 0.00", "O 2.56 -0.09 0.00", "B 0.00 2.93 0.00", "O 1.20 2.26 0.00", "N 0.00 4.36 0.00", "B 2.53 -1.46 0.00", "N 3.78 -2.18 0.00", "B 3.71 0.67 0.00", "N 4.99 -0.01 0.00", "B 2.44 2.88 0.00", "N 3.68 2.13 0.00", "N 2.49 4.33 0.00", "N -3.78 -2.18 0.00", "B -3.71 0.67 0.00", "O -2.56 -0.09 0.00", "N -3.68 2.13 0.00", "B -1.28 -3.55 0.00", "N 0.00 -4.25 0.00", "B -2.53 -1.46 0.00", "O -1.35 -2.17 0.00"], "landing_from_above": ["In 0.01 0.62 2.22", "B -2.44 2.88 -0.05", "O -1.20 2.25 -0.11", "B 1.28 -3.55 -0.01", "N 2.50 -4.32 0.01", "O 1.35 -2.17 -0.02", "O 2.55 -0.09 0.05", "B 0.00 2.94 -0.07", "O 1.20 2.25 -0.11", "N 0.00 4.36 -0.06", "B 2.53 -1.47 0.03", "N 3.78 -2.18 0.03", "B 3.71 0.67 0.02", "N 4.99 -0.01 0.03", "B 2.44 2.88 -0.05", "N 3.68 2.13 -0.01", "N 2.49 4.33 -0.04", "N -3.78 -2.18 0.03", "B -3.71 0.67 0.02", "O -2.55 -0.09 0.05", "N -3.68 2.13 -0.01", "B -1.28 -3.55 -0.01", "N 0.00 -4.26 -0.01", "B -2.53 -1.47 0.02", "O -1.35 -2.17 -0.02"], "top_of_the_path": ["In 0.01 0.01 -0.01", "B -2.45 2.90 -0.22", "O -1.20 2.32 -0.37", "B 1.29 -3.57 0.22", "N 2.51 -4.33 0.12", "O 1.40 -2.20 0.37", "O 2.61 -0.11 0.30", "B 0.00 2.98 -0.26", "O 1.21 2.31 -0.28", "N 0.00 4.39 -0.12", "B 2.58 -1.49 0.27", "N 3.80 -2.19 0.12", "B 3.74 0.67 0.11", "N 5.01 -0.01 0.05", "B 2.45 2.90 -0.09", "N 3.68 2.13 0.01", "N 2.50 4.34 -0.03", "N -3.80 -2.20 -0.01", "B -3.74 0.67 -0.13", "O -2.60 -0.11 -0.11", "N -3.69 2.13 -0.17", "B -1.29 -3.57 0.11", "N 0.00 -4.26 0.16", "B -2.58 -1.49 -0.02", "O -1.39 -2.19 0.07"]}, "run_times": ["relaxation with r²SCAN+rVV10 in our DFT code (2 atoms): 4 s on 8 vCPUs (AMD EPYC).", "starting structures, relaxed by the learned potential PET-MAD-S 1.6 (68 atoms): 58 s on 4 vCPUs (AMD EPYC).", "r²SCAN+rVV10 relaxations in our DFT code, with searches for lower electronic states, 6 runs (68 to 69 atoms): 30 to 90 s each on 16 vCPUs (AMD EPYC).", "a search for resting places and paths, by the learned potential PET-MAD-S 1.6 (69 atoms): 328 s on 8 vCPUs (AMD EPYC).", "r²SCAN+rVV10 climbing elastic band in our DFT code, with a search for lower electronic states at its top (69 atoms): 2,293 s on 16 vCPUs (Intel Xeon).", "single points in our DFT code, with searches for lower electronic states, by r²SCAN+rVV10, rev-vdW-DF2, RPBE, 4 runs (1 to 69 atoms): 61 to 516 s each on 16 vCPUs (AMD EPYC, Intel Xeon).", "HSE06+rVV10 single point in our DFT code, started from r²SCAN+rVV10's, with searches for lower electronic states, 3 runs (68 to 69 atoms): 19 to 22 s each on one H100.", "single points in our DFT code, with searches for lower electronic states, by r²SCAN+rVV10 (68 atoms): 23 s on 16 vCPUs (AMD EPYC).", "HSE06+rVV10 single point in our DFT code, started from r²SCAN+rVV10's, with searches for lower electronic states (1 atoms): 26 s on one H200.", "r²SCAN+rVV10 relaxation of the solid metal in our DFT code (1 atoms): 36 s on 8 vCPUs (Intel Xeon)."]}